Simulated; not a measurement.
{"formula": "LiIBr5", "space_group": "P-1", "property": "electric field gradients and quadrupole couplings", "method": {"name": "r²SCAN+rVV10", "program": "dft", "known_error": "In our tests on 74 crystals, 83 quadrupole couplings of various elements lay typically 10% from the measured ones, and within 25% four times in five, though small ones can be far off."}, "notes": ["The gradients are for atoms at rest. Vzz is the tensor's principal value of largest size. A coupling is the size of eQVzz/h, for the isotope's tabulated quadrupole moment Q (Stone, IAEA, INDC(NDS)-0833, 2021). A site's number counts its element's sites in the structure's order.", "Spin–orbit coupling is left out, which can move the gradients at and beside I. In our tests it moved some heavy elements' by next to nothing, and Bi's in Bi₂Se₃ by over half.", "The remaining notes are on the crystal's structure and ground state.", "The gap of a halide in r²SCAN+rVV10 is typically 25 to 35% too narrow, by our tests."], "caution": "The crystal's structure or ground state is in some doubt; see the notes after the results.", "structure": {"cell": {"a": 7.986, "b": 7.811, "c": 7.99, "alpha": 91.53, "beta": 90.97, "gamma": 114.41}, "sites": [["Li", "1a", 0, 0, 0], ["Li", "1d", 0.5, 0, 0], ["I", "2i", 0.1415, 0.5344, 0.2791], ["Br", "2i", 0.1025, 0.3505, 0.821], ["Br", "2i", 0.1185, 0.8259, 0.7487], ["Br", "2i", 0.347, 0.2286, 0.0333], ["Br", "2i", 0.3947, 0.8839, 0.3127], ["Br", "2i", 0.448, 0.4091, 0.3673]], "relaxed_in": "r²SCAN+rVV10", "starting_structure": "a calculated one from the Alexandria database"}, "values": {"sites": {"Li1": {"Vzz_1e21_V_per_m2": 0.124, "asymmetry": 0.79, "isotope": "7Li", "quadrupole_coupling_size_MHz": 0.12, "highest_NQR_line_MHz": 0.066}, "Li2": {"Vzz_1e21_V_per_m2": 0.173, "asymmetry": 0.54, "isotope": "7Li", "quadrupole_coupling_size_MHz": 0.167, "highest_NQR_line_MHz": 0.088}, "I": {"Vzz_1e21_V_per_m2": -145, "asymmetry": 0.17, "isotope": "127I", "quadrupole_coupling_size_MHz": 2420, "highest_NQR_line_MHz": 722}, "Br1": {"Vzz_1e21_V_per_m2": 84.5, "asymmetry": 0.09, "Vzz_axis": "towards a neighbouring I", "isotope": "79Br", "quadrupole_coupling_size_MHz": 631, "highest_NQR_line_MHz": 316}, "Br2": {"Vzz_1e21_V_per_m2": 46.6, "asymmetry": 0.12, "Vzz_axis": "towards a neighbouring I", "isotope": "79Br", "quadrupole_coupling_size_MHz": 348, "highest_NQR_line_MHz": 174}, "Br3": {"Vzz_1e21_V_per_m2": 19.3, "asymmetry": 0.8, "Vzz_axis": "at 81° to its shortest bond (to Li)", "isotope": "79Br", "quadrupole_coupling_size_MHz": 144, "highest_NQR_line_MHz": 79.2}, "Br4": {"Vzz_1e21_V_per_m2": 55.6, "asymmetry": 0.11, "Vzz_axis": "towards a neighbouring I", "isotope": "79Br", "quadrupole_coupling_size_MHz": 415, "highest_NQR_line_MHz": 208}, "Br5": {"Vzz_1e21_V_per_m2": 80.8, "asymmetry": 0.43, "Vzz_axis": "towards a neighbouring Br", "isotope": "79Br", "quadrupole_coupling_size_MHz": 603, "highest_NQR_line_MHz": 311}}}, "ground_state": {"method": "r²SCAN+rVV10", "program": "dft", "energy_above_hull_meV_per_atom": 60, "magnetic_order": "none"}, "notes_on_the_results": {"notes": ["By Löwdin's projections, Br1's p orbital along the axis of Vzz holds 1.23 electrons, and the two across it 1.97 each on average; Br4's p orbital along the axis of Vzz holds 1.43 electrons, and the two across it 1.94 each on average; Br5's p orbital along the axis of Vzz holds 1.21 electrons, and the two across it 1.90 each on average. These counts move charge from anions to cations, so they compare only between sites with like neighbours, and to about 0.03 electron. In our tests such counts followed large changes of a gradient, but not always those of about 10%.", "The remaining notes are on the crystal's structure and ground state.", "The crystal's relaxation moved far from the starting structure."]}, "run_times": {"this_property": ["r²SCAN+rVV10 single point with electric field gradients (14 atoms, 120 k-points): 10 s on 16 vCPUs (AMD EPYC).", "r²SCAN+rVV10 single point (14 atoms, 120 k-points): 12 s on 16 vCPUs (AMD EPYC).", "Together these used 5.9 vCPU-minutes."]}}